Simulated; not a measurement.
{"formula": "La3UO6Cl3", "space_group": "P6_3/m", "property": "spin–orbit splittings at the band edges", "method": {"name": "r²SCAN with spin–orbit coupling", "program": "dft", "known_error": "In our tests on 11 semiconductors with no atom heavier than tellurium, r²SCAN's split-off energies were typically 5% under the measured ones (in Carrier and Wei, arXiv:cond-mat/0403409), while its gaps are usually too narrow, and its spin splittings have had only one test against measurement (Sakano et al., arXiv:1205.3005)."}, "notes": ["The bands, and so the gap, were made self-consistent with spin–orbit coupling, with no atom moved.", "The crystal has an inversion, which with time reversal keeps every level twofold, so no band's spins are split.", "The remaining notes are on the crystal's structure and ground state.", "Where empty 5f levels set the gap, that in r²SCAN can be far narrower than a hybrid functional's, and we haven't tested it against measurement.", "With spin–orbit coupling a gap in r²SCAN is usually too narrow, so it needn't be nearer the real one than the gap without."], "values": {"r²SCAN_gap_without_the_coupling_eV": 1.85, "r²SCAN_gap_with_the_coupling_eV": 1.66, "valence_top_at": "Γ", "conduction_bottom_at": "Γ", "valence_spin_splitting_meV": 0, "valence_spin_splitting_coefficient_α_eV_Å": 0, "conduction_spin_splitting_meV": 0, "conduction_spin_splitting_coefficient_α_eV_Å": 0}, "structure": {"cell": {"a": 9.564, "c": 5.632}, "sites": [["La", "6h", 0.405, 0.0898, 0.25], ["U", "2c", "1/3", "2/3", 0.25], ["O", "12i", 0.1531, 0.5193, 0.0095], ["Cl", "6h", 0.0578, 0.8075, 0.25]], "relaxed_in": "r²SCAN", "starting_structure": "a calculated one from the Materials Project"}, "ground_state": {"method": "r²SCAN", "program": "dft", "energy_above_hull_meV_per_atom": 0, "magnetic_order": "none"}, "notes_on_the_results": {"notes": ["Without the coupling, neither edge is a threefold level that lies clear of the other bands, so no split-off energy is given."]}, "run_times": {"this_property": ["r²SCAN+SOC single point with band energies (26 atoms, 36 k-points, with a search for the band edges over many further k-points): 4.9 min on 16 vCPUs (AMD EPYC)."]}}